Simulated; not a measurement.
{"formula": "C16H6S6", "space_group": "C2/c", "property": "effective masses", "method": {"name": "r²SCAN+rVV10 without spin–orbit coupling or phonons, as the bare bands' conductivity masses, averaged over each edge's carriers at 300 K", "program": "The DFT code and BoltzTraP2 26.3.1", "known_error": "We have no test on crystals of molecules or on bands as narrow as its electrons', whose masses depend strongly on the functional, and whose real carriers often hop as small polarons."}, "notes": ["A carrier's mass is the harmonic mean over directions.", "The distance to the next band is the least at one k-point, among the states within 0.1 eV of the edge.", "A density-of-states mass gives the effective density of states at 300 K, and can lie under the conductivity mass where a band isn't parabolic.", "Values are capped at 50 mₑ. A heavier mass is only rough, and the interpolation's noise can make it far too light.", "Coordinates of k are in the reciprocal axes of the conventional cell."], "caution": "Some of these results are doubtful; see the notes after them.", "values": {"electron_mass_mₑ": 7.6, "electron_masses_by_direction_mₑ": {"along b": 4.7, "at 9° from the normal to the bc plane": 6.5, "at 9° from c": 37}, "electron_density_of_states_mass_mₑ": 6.7, "effective_density_of_conduction_states_at_300_K_per_cm3": 4.4e+20, "conduction_bottom_at": "zone-boundary point k = (0.5, 0.5, −0.5)", "distance_to_the_next_conduction_band_eV": 0.0, "hole_mass_mₑ": 2.1, "hole_masses_by_direction_mₑ": {"along b": 1.2, "at 2° from a": 1.8, "at 2° from the normal to the ab plane": "over 50"}, "hole_density_of_states_mass_mₑ": 3.3, "effective_density_of_valence_states_at_300_K_per_cm3": 1.5e+20, "valence_top_at": "zone-boundary point k = (1, 0, 0)", "distance_to_the_next_valence_band_eV": 0.0}, "structure": {"cell": {"a": 33.444, "b": 3.841, "c": 11.04, "beta": 101.06}, "sites": [["C", "8f", 0.0354, 0.159, 0.4045], ["C", "8f", 0.0514, 0.3023, 0.5168], ["C", "8f", 0.0943, 0.3154, 0.5358], ["C", "8f", 0.1105, 0.1822, 0.4376], ["C", "8f", 0.1534, 0.2012, 0.4604], ["C", "8f", 0.1693, 0.3476, 0.5756], ["C", "8f", 0.212, 0.377, 0.6012], ["C", "8f", 0.229, 0.2531, 0.5052], ["H", "8f", 0.0036, 0.1131, 0.3661], ["H", "8f", 0.0332, 0.3953, 0.5812], ["H", "8f", 0.2296, 0.4899, 0.6846], ["S", "8f", 0.072, 0.04, 0.3216], ["S", "8f", 0.1316, 0.4602, 0.6565], ["S", "8f", 0.192, 0.0944, 0.3839]], "relaxed_in": "r²SCAN+rVV10", "starting_structure": "a measured one from the Crystallography Open Database"}, "ground_state": {"method": "r²SCAN+rVV10", "program": "dft", "energy_above_hull_meV_per_atom": 229, "magnetic_order": "none"}, "notes_on_the_results": {"notes": ["Holes, whose edge lies at the zone-boundary point k = (1, 0, 0): 1.16 mₑ along b, 1.82 at 2° from a and 120 at 2° from the normal to the ab plane, with a harmonic mean of 2.11. Their density-of-states mass, with all bands and valleys, is 3.26 mₑ. At the edge's own wavevector, the next band lies 0.03 eV lower. Among the states within 0.1 eV of the edge, that vertical distance falls to zero.", "A check of the slopes at some points suggests that the interpolation makes the electrons about 8% too heavy.", "The remaining notes are on the crystal's structure and ground state.", "In our tests on crystals of molecules, so narrow a gap in r²SCAN+rVV10 was typically 25 to 40% narrower than HSE06's, which may itself be too narrow."]}, "run_times": {"this_property": ["r²SCAN+rVV10 single point with band energies, 6 runs (56 atoms, 20 k-points): from 16 s (bands at 1 k-point) to 2.2 min (bands at 320 k-points) on 16 vCPUs (Intel Xeon), summing to 6.5 min.", "BoltzTraP2, band interpolation and Boltzmann transport (56 atoms, 4 bands, 195 irreducible k-points): 3 s on 4 vCPUs (AMD EPYC).", "Together these used 1.7 vCPU-hours."]}}